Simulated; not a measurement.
{"formula": "PdIrSbO6", "space_group": "P-31c", "property": "relaxed structure and formation energy", "method": {"name": "r²SCAN", "program": "The DFT code, and the DFT code for spin–orbit coupling, in r²SCAN's locally collinear form", "known_error": "On oxides and halides in our tests, it missed measured formation enthalpies by 0.07 eV per atom and volumes by 1% on average. Its competing phases and elements may have used any of our builds. Put on one zero, their energies agreed within 0.13 meV per atom in nine of ten, but about one magnetic run in fifty ended in another state."}, "notes": ["A learned potential took the relaxation's first steps, and DFT finished it. No distortion of lower symmetry was looked for, except any that an order of spins or orbitals brings, so the crystal may be unstable against one.", "The values with spin–orbit coupling rest on a further run, with no atom moved and the spins started along c. All the others leave it out.", "The hull is built from a list of measured and predicted phases of these elements, in the same method. Most of those were relaxed by a learned potential and then loosely by DFT, which in a few left the potential's cell as it was.", "In our tests the cohesive energies of 22 transition metals missed by 0.4 eV per atom on average, and a compound carries its elements' errors in proportion.", "The states at the Fermi level are averaged over about 0.1 eV.", "The formation energy is relative to fcc Pd (ferromagnetic in r²SCAN, unlike the real metal; the moments lower that metal by about 10 meV per Pd atom), fcc Ir, rhombohedral Sb and O₂ molecules.", "Our list of phases has no other structure of this formula, so none was compared.", "Without a U, r²SCAN can turn an insulating oxide or halide with moments into a metal.", "The magnetic orders were compared without spin–orbit coupling, which is strong on Ir, and can change which is lowest.", "r²SCAN can give a metal moments that are too large, or that the real one lacks, and can choose the wrong order."], "values": {"formation_energy_eV_per_atom": -0.92, "energy_above_hull_meV_per_atom": 98, "cohesive_energy_eV_per_atom": 4.34, "band_gap_eV": 0.0, "states_at_fermi_level_per_eV_per_atom": 0.24, "unenhanced_sommerfeld_coefficient_mJ_per_K2_per_mol_of_atoms": 0.56, "density_g_per_cm3": 8.23, "volume_Å3_per_atom": 11.57, "magnetic_order": "ferrimagnetic", "kind_of_order_is_decided_in_this_method": true, "net_moment_μB_per_formula_unit": 0.0, "formation_energy_with_spin_orbit_eV_per_atom": -0.928, "band_gap_with_spin_orbit_eV": 0.0, "states_at_fermi_level_with_spin_orbit_per_eV_per_atom": 0.26, "dimensions_of_bonding": 3, "is_polar": false, "nearest_neighbours_Å": {"Ir–O": 1.97, "Sb–O": 2.0, "Pd–O": 2.19}, "neighbours": {"Pd": "6 O at 2.19 Å [PdO₆ octahedron, angles 85 to 95°]", "Ir": "6 O at 1.97 Å [IrO₆ octahedron, angles 82 to 94°]", "Sb": "6 O at 2.00 Å [SbO₆ octahedron, angles 81 to 95°]", "O": "1 Ir at 1.97 Å, 1 Sb at 2.00 Å and 1 Pd at 2.19 Å"}, "shortest_distances_of_other_pairs_Å": {"Ir–Sb": 3.0, "Pd–Ir": 3.74, "Pd–Sb": 3.74}, "lowest_mixture_of_other_formulas": [{"formula": "PdSbO4", "space_group": "I4_1md", "share_of_atoms": 0.667, "formation_energy_eV_per_atom": -1.052, "structure_is_from": "OQMD"}, {"formula": "IrO2", "space_group": "P4_2/mnm", "share_of_atoms": 0.333, "formation_energy_eV_per_atom": -0.949, "structure_is_from": "the Materials Project"}], "energy_above_that_mixture_meV_per_atom": 98}, "structure": {"cell": {"a": 5.204, "c": 8.881}, "sites": [["Pd", "2b", 0, 0, 0], ["Ir", "2c", "1/3", "2/3", 0.25], ["Sb", "2d", "2/3", "1/3", 0.25], ["O", "12i", 0.0051, 0.3593, 0.1306]], "relaxed_in": "r²SCAN", "before_relaxation": {"source": "a calculated one from the Alexandria database", "space_group": "P-31c", "cell": {"a": 5.257, "c": 8.917}, "sites": [["Pd", "2b", 0, 0, 0], ["Ir", "2c", "1/3", "2/3", 0.25], ["Sb", "2d", "2/3", "1/3", 0.25], ["O", "12i", 0.0063, 0.3582, 0.1282]]}}, "notes_on_the_results": {"notes": ["Through its 6 O, Pd shares corners with 6 Ir and 6 Sb. Through its 6 O, Ir shares edges with 3 Sb, and corners with 6 Pd. Through its 6 O, Sb shares edges with 3 Ir, and corners with 6 Pd.", "It has no gap, as the valence and conduction bands overlap, by at least 0.31 eV.", "With spin–orbit coupling it has no gap, as the valence and conduction bands, of both spins together, overlap by at least 0.42 eV. Without it there is none, as they overlap by at least 0.31 eV. The two overlaps come from different k-points, so a change in them needn't all be the coupling's.", "With spin–orbit coupling, Ir's spin density can point many ways within each atom, and r²SCAN has no unique form for that. The run with it takes the locally collinear form, which follows the spin's direction at each point. The gap and Ir's spin can depend strongly on that choice, and on the code. The projected form, which is the DFT code's default and takes only the spin along one axis, tends to give narrower gaps, and the multicollinear form wider ones. None is known to be the most accurate. We haven't tested this form's energies or densities of states against another code."]}, "run_times": {"relaxation_and_ground_state": ["The learned potential PET-MAD, first guess at the structure, which DFT may not use (18 atoms): 12 s on 4 vCPUs (Intel Xeon).", "r²SCAN single point, 5 runs (18 atoms): from 12 s (144 k-points, light settings) to 32 s (144 k-points, spin-polarised, light settings) on 4 vCPUs (Intel Xeon), summing to 1.9 min.", "r²SCAN single point, 8 runs: from 11 s (18 atoms, 144 k-points, spin-polarised, light settings) to 33 s (18 atoms, 600 k-points, spin-polarised) on 16 vCPUs, summing to 2.8 min.", "r²SCAN relaxation, 2 runs (18 atoms, 245 k-points, 6 steps): 20 s and 31 s (spin-polarised) on 16 vCPUs (Intel Xeon).", "r²SCAN single point with band energies, 5 runs (18 atoms, 600 k-points, spin-polarised): from 14 s (bands at 21 k-points) to 27 s (bands at 476 k-points) on 16 vCPUs (AMD EPYC), summing to 1.7 min.", "r²SCAN single point with band energies (18 atoms, 144 k-points, bands at 19 k-points, with the density of states on a finer mesh, spin-polarised): 6.9 min on 4 vCPUs (Intel Xeon).", "r²SCAN+SOC single point with band energies (18 atoms, 144 k-points, bands at 19 k-points, with a search for the band edges over many further k-points, with the density of states on a finer mesh): 14 min on 4 vCPUs (Intel Xeon).", "Together these used 2.9 vCPU-hours."]}}